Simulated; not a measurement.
{"formula": "Cu2P3O10", "space_group": "P2_1/m", "property": "Bader charges", "method": {"name": "r²SCAN, with Bader's analysis of the density", "program": "our DFT code", "known_error": "In our tests on over 100 crystals, our DFT code's and VASP's mean charges of an element differed by 0.01 e in the median, and by about 0.3 e at most, in perchlorates, where our DFT code's match a calculation with all the electrons."}, "notes": ["Sites are numbered by element in the order of the structure's list, and are given only where an element's atoms differ by 0.05 e or more.", "A Bader charge is not an oxidation state: in a salt it's usually smaller, and in an alloy it also counts how the atoms share the space.", "Our own script averages the atoms' charges, and gives any maximum of the density on a bond between two like atoms of a non-metal or metalloid to those atoms.", "Electrons between the atoms, as in an electride, count as an atom's unless the density has a maximum there.", "The remaining notes are on the crystal's structure and ground state.", "Without a U, r²SCAN can turn an insulating oxide or halide with moments into a metal.", "r²SCAN can give a metal moments that are too large, or that the real one lacks, and can choose the wrong order."], "caution": "The crystal's structure or ground state is in some doubt; see the notes after the results.", "values": {"mean_charges_e": {"Cu": 1.49, "P": 3.89, "O": -1.46}, "charges_of_unlike_sites_e": {"O1": -1.42, "O2": -1.57, "O3": -1.6, "O4": -1.39, "O5": -1.46, "O6": -1.45, "O7": -1.41}, "mean_basin_volumes_Å3": {"Cu": 8.3, "P": 2.8, "O": 14.1}}, "structure": {"cell": {"a": 4.654, "b": 8.191, "c": 8.964, "beta": 100.68}, "sites": [["Cu", "4f", 0.0612, 0.0667, 0.3284], ["P", "2e", 0.3199, 0.25, 0.8162], ["P", "2e", 0.4825, 0.25, 0.1487], ["P", "2e", 0.598, 0.25, 0.5424], ["O", "2e", 0.2845, 0.25, 0.4461], ["O", "2e", 0.5292, 0.25, 0.9762], ["O", "2e", 0.5661, 0.25, 0.7142], ["O", "2e", 0.8039, 0.25, 0.2373], ["O", "4f", 0.1519, 0.0945, 0.7972], ["O", "4f", 0.2383, 0.5945, 0.4833], ["O", "4f", 0.3293, 0.094, 0.1769]], "relaxed_in": "r²SCAN", "starting_structure": "a calculated one from the Materials Project"}, "ground_state": {"method": "r²SCAN", "program": "our DFT code", "energy_above_hull_meV_per_atom": 52, "magnetic_order": "ferromagnetic", "kind_of_order_is_decided_in_this_method": false}, "notes_on_the_results": {"notes": ["The remaining notes are on the crystal's structure and ground state.", "The magnetic order is undecided, since the lowest states are too close to rank with confidence."]}, "run_times": {"this_property": ["Our DFT code, r²SCAN single point with Bader charges (30 atoms, 384 k-points, spin-polarised): 2.6 min on 16 vCPUs (AMD EPYC)."]}}